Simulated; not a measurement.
{"formula": "Na4Ce3PaSe8", "space_group": "R-3m", "property": "magnetic ground state among collinear orders", "method": {"name": "r²SCAN+rVV10", "program": "dft", "known_error": "On compounds of Ce, Yb and the actinides in our tests, it told rightly whether a magnet has a net moment or is an antiferromagnet in 29 of 41, and gave moments to 30 of 43 that have no magnetic order. Its competing phases and elements may have used any of our builds. Put on one zero, their energies agreed within 0.13 meV per atom in nine of ten, but about one magnetic run in fifty ended in another state."}, "notes": ["The moments are spins alone, and a site's is that within a sphere whose radius is about 0.4 of its atom's shortest bond.", "The values with spin–orbit coupling rest on a further run, with no atom moved and the spins started along c. All the others leave it out. A small change in Ce's spin doesn't show that the coupling matters little.", "The polarisation is averaged over about 0.1 eV.", "Few compounds of Pa have been made, so a missing competing phase is likelier than usual.", "r²SCAN leaves the 4f electron of trivalent Ce at the Fermi level, which can make an insulator a metal. A partly filled 4f shell has several states in r²SCAN, and a calculation can end in one that is up to 0.1 eV per atom above the lowest.", "A partly filled 5f shell has several states in r²SCAN, and a calculation can end in one that is up to 0.1 eV per atom above the lowest, with another gap and another ranking of the magnetic orders.", "The moments on protactinium are the spins alone, without the orbital moment, which opposes the spin and is usually as large or larger. The real moments on protactinium, and their order, may be quite different, or they may vanish.", "The fillings of the 5f orbitals in these states weren't compared, so some of the difference between them may not be a coupling of the spins.", "r²SCAN+rVV10 can give a metal moments that are too large, or that the real one lacks, and can choose the wrong order.", "The moment on Ce is the spin alone, without the orbital moment, which opposes the spin and is usually larger."], "caution": "Some of these results are doubtful; see the notes after them.", "values": {"magnetic_order": "ferromagnetic", "kind_of_order_is_decided_in_this_method": true, "net_moment_μB_per_formula_unit": 5.0, "magnetisation_T": 0.13, "site_moments_μB": {"Ce": 1.08, "Pa": 1.3}, "spin_polarisation_at_fermi_level_percent": 99, "whole_band_gap_of_the_insulating_spin_eV": 2.64, "with_spin_orbit": {"sizes_of_spin_moments_μB": {"Ce": 1.08, "Pa": 1.16}, "net_spin_moment_μB_per_formula_unit": 4.87}, "without_it_on_the_same_k_points": {"sizes_of_spin_moments_μB": {"Ce": 1.08, "Pa": 1.32}, "net_spin_moment_μB_per_formula_unit": 5.0}, "list_of_orders_from_another_structure_or_filling": [{"order": "parallel spins", "energy_meV_per_magnetic_atom": 0}, {"order": "spins opposed in all of the Ce–Ce pairs at 7.29 Å and none of the Ce–Pa pairs at 4.27 Å", "energy_meV_per_magnetic_atom": 3.0}, {"order": "spins opposed in all of the Ce–Ce pairs at 7.29 Å and all of the Ce–Pa pairs at 4.27 Å", "energy_meV_per_magnetic_atom": 69}, {"order": "Ce opposed to Pa (spins opposed in none of the Ce–Ce pairs at 7.29 Å and all of the Ce–Pa pairs at 4.27 Å)", "energy_meV_per_magnetic_atom": 70}]}, "structure": {"cell": {"a": 8.543, "c": 20.585}, "sites": [["Na", "3a", 0, 0, 0], ["Na", "9e", 0.5, 0, 0], ["Ce", "9d", 0.5, 0, 0.5], ["Pa", "3b", 0, 0, 0.5], ["Se", "6c", 0, 0, 0.2475], ["Se", "18h", 0.163, 0.837, 0.5802]], "relaxed_in": "r²SCAN+rVV10", "starting_structure": "a calculated one from the Alexandria database"}, "ground_state": {"method": "r²SCAN+rVV10", "program": "dft", "energy_above_hull_meV_per_atom": 19}, "notes_on_the_results": {"notes": ["By their coarse meshes of k-points, the list's energies can be several meV off.", "The runs in the list of orders had another structure, spin state or filling of the orbitals than the ground state, so their energies don't measure the coupling of its spins.", "This is the lowest state found from 16 collinear starts. The list's distances and energies, per Ce or Pa atom, are from rougher runs with fewer k-points, on one structure close to the final one. With the two compared states relaxed and with the full k-points, the best other state lies 21 meV per Ce or Pa atom higher.", "Parallel spins gain 74 meV per Ce or Pa atom on leaving the crystal's symmetry, under which the electrons share a degenerate level's orbitals equally. That comes from filling some of those orbitals rather than others, together with the distortion, and mostly from the filling if the atoms hardly move.", "Spin–orbit coupling, which the search of orders leaves out, splits an f shell's levels by itself, so the real crystal may gain nothing by distorting.", "The ground state's Fermi level lies about 0.4 eV above a gap of about 0.3 eV, with 2 electrons between them for every 16 atoms. It is a half-metal, with its gap in the minority spin. r²SCAN puts the filled 5f levels of protactinium too high and the empty ones too low, which can close a gap, and then makes its magnetic order and spin polarisation unreliable.", "Spin–orbit coupling takes the ground state's density of states at the Fermi level from 0.47 to 0.61 per eV per atom."]}}